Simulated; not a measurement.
{"formula": "BaAgCu2Cl6", "space_group": "P-1", "property": "band gap", "method": {"name": "HSE06, without phonons or spin–orbit coupling", "program": "dft", "known_error": "In our tests on 44 magnetic insulators of 3d metals, HSE06 missed the measured gap, mostly an edge of absorption, by 0.7 eV on average, and was usually too wide."}, "notes": ["The least direct gap is taken within one spin.", "HSE06's band edges were sought on its k-mesh, at points where the ground state's bands lie at or near their edges, and where its own levels pointed to a narrower gap. So a place that symmetry doesn't fix is usually taken from those bands, and is only rough.", "Coordinates of k are in the reciprocal axes of the conventional cell.", "The remaining notes are on the crystal's structure and ground state.", "r²SCAN binds monovalent Cu in halides too weakly against divalent Cu and the metal, by 0.3 to 0.5 eV for each Cu atom in our tests against measurement. So it makes the real CuCl, CuBr and CuI unstable, and halides with less Cu too stable.", "Without a U, r²SCAN+rVV10 can turn an insulating oxide or halide with moments into a metal.", "r²SCAN+rVV10 can give a metal moments that are too large, or that the real one lacks, and can choose the wrong order."], "caution": "The crystal's structure or ground state is in some doubt; see the notes after the results.", "values": {"band_gap_eV": 0.14, "gap_type": "indirect", "valence_top_at": "zone-boundary point k = (0, 0, 0.5)", "conduction_bottom_at": "zone-boundary point k = (0.5, 0, −0.5)", "least_direct_gap_eV": 0.2, "least_direct_gap_at": "near k = (0.35, 0.11, −0.53)", "sizes_of_the_largest_moments_within_atomic_spheres_μB": {"Cu": 0.55}}, "structure": {"cell": {"a": 6.688, "b": 8.082, "c": 9.128, "alpha": 99.92, "beta": 94.5, "gamma": 90.97}, "sites": [["Ag", "2i", 0.1417, 0.3368, 0.3347], ["Ba", "2i", 0.2543, 0.3173, 0.8392], ["Cu", "2i", 0.2836, 0.9073, 0.5011], ["Cu", "2i", 0.333, 0.8516, 0.8886], ["Cl", "2i", 0.0803, 0.6753, 0.9398], ["Cl", "2i", 0.1028, 0.9483, 0.7151], ["Cl", "2i", 0.1051, 0.6655, 0.3976], ["Cl", "2i", 0.3849, 0.1839, 0.5098], ["Cl", "2i", 0.4141, 0.9546, 0.149], ["Cl", "2i", 0.4543, 0.3859, 0.1727]], "relaxed_in": "r²SCAN+rVV10", "starting_structure": "a calculated one from the Alexandria database"}, "ground_state": {"method": "r²SCAN+rVV10", "program": "dft", "energy_above_hull_meV_per_atom": 50, "band_gap_eV": 0.0, "magnetic_order": "ferromagnetic", "kind_of_order_is_decided_in_this_method": false}, "notes_on_the_results": {"notes": ["Both edges belong to the minority spin.", "The remaining notes are on the crystal's structure and ground state.", "The crystal's relaxation began in space group R-3 with 10 atoms in the primitive cell, and didn't keep that symmetry.", "The magnetic order is undecided, since no other order was obtained on this structure."]}, "run_times": {"this_property": ["HSE06 single point with band energies, 6 runs (20 atoms, 36 k-points, spin-polarised): from 1.8 min to 3.2 min (both of those: bands at 15 k-points) on 32 vCPUs (Intel Xeon), summing to 15 min.", "PBEsol+U single point, 2 runs (20 atoms, 8 k-points, spin-polarised): 17 to 23 s each on 4 vCPUs (Intel Xeon).", "PBEsol+U search for the lowest filling of the orbitals (20 atoms, 8 k-points, spin-polarised, light settings): 12 min on 4 vCPUs (Intel Xeon).", "Together these used 8.6 vCPU-hours."]}}